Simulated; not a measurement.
{"formula": "Ag2GaBSe4", "space_group": "I-4", "property": "Seebeck coefficient against doping and temperature", "of": {"carriers": "holes"}, "method": {"name": "Boltzmann equation at a constant relaxation time, on r²SCAN's bands with spin–orbit coupling", "program": "The DFT code and BoltzTraP2 26.3.1"}, "notes": ["BoltzTraP2 interpolated the bands from 356 k-points that symmetry leaves distinct, and misses further points near the edges by about 1 meV.", "Each mass is that of one parabolic band with as many holes and the same conductivity or Seebeck coefficient.", "The values without an axis are for grains of all orientations side by side.", "While one sign of carrier conducts, the coefficient depends on how the relaxation time changes with energy, and not on its length. The second set of values has scattering in proportion to the density of states, which in doped crystals missed measurements by more, nearly always falling short, and sometimes had the wrong sign.", "Doping only moves the Fermi level in the static crystal's bands, which is crude at 10²¹ per cm³. Phonon drag and polarons are left out, and whether the crystal can be so doped or so heated isn't calculated.", "The remaining notes are on the crystal's structure and ground state.", "r²SCAN puts Cu's and Ag's filled d levels too high, so such a compound's gap is typically 0.6 to 1.1 eV too narrow, and can close."], "caution": "Some of these results are doubtful; see the notes after them.", "structure": {"cell": {"a": 5.883, "c": 10.154}, "sites": [["Ag", "2a", 0, 0, 0], ["Ag", "2c", 0, 0.5, 0.25], ["Ga", "2b", 0, 0, 0.5], ["B", "2d", 0, 0.5, 0.75], ["Se", "8g", 0.1935, 0.2786, 0.6366]], "relaxed_in": "r²SCAN", "starting_structure": "a calculated one from the Alexandria database"}, "values": {"net_doping_per_cm3": [1e+18, 1e+19, 1e+20, 1e+21], "seebeck_coefficient_microvolt_per_K": {"300 K": [617, 421, 238, 99], "600 K": [732, 534, 339, 158], "900 K": [773, 578, 380, 187]}, "seebeck_coefficient_with_scattering_by_density_of_states_microvolt_per_K": {"300 K": [506, 311, 136, 41], "600 K": [643, 445, 254, 109], "900 K": [411, 518, 327, 156]}, "seebeck_coefficient_by_axis_microvolt_per_K": {"a": {"300 K": [630, 433, 248, 105], "600 K": [740, 542, 346, 162], "900 K": [778, 582, 384, 190]}, "c": {"300 K": [584, 388, 208, 77], "600 K": [704, 506, 312, 139], "900 K": [752, 560, 363, 175]}}, "conductivity_over_relaxation_time_1e18_per_ohm_m_s": {"300 K": [0.034, 0.34, 3.2, 24], "600 K": [0.025, 0.25, 2.4, 21], "900 K": [0.02, 0.2, 2.0, 18]}, "conductivity_over_relaxation_time_by_axis_1e18_per_ohm_m_s": {"a": {"300 K": [0.037, 0.37, 3.6, 29], "600 K": [0.029, 0.29, 2.9, 26], "900 K": [0.025, 0.25, 2.5, 23]}, "c": {"300 K": [0.028, 0.27, 2.4, 14], "600 K": [0.016, 0.16, 1.5, 12], "900 K": [0.012, 0.12, 1.1, 9.8]}}, "undoped_seebeck_coefficient_microvolt_per_K": {"900 K": -540}, "undoped_seebeck_coefficient_with_scattering_by_density_of_states_microvolt_per_K": {"900 K": -677}, "undoped_seebeck_coefficient_by_axis_microvolt_per_K": {"a": {"900 K": -498}, "c": {"900 K": -625}}, "undoped_conductivity_over_relaxation_time_1e18_per_ohm_m_s": {"900 K": 0.0029}, "undoped_conductivity_over_relaxation_time_by_axis_1e18_per_ohm_m_s": {"a": {"900 K": 0.0029}, "c": {"900 K": 0.0029}}, "undoped_carriers_of_each_sign_per_cm3": {"900 K": 1.6e+16}, "fermi_level_below_the_valence_band_top_eV": {"300 K": [-0.11, -0.05, 0.01, 0.11], "600 K": [-0.3, -0.18, -0.06, 0.08], "900 K": [-0.52, -0.34, -0.16, 0.04]}, "conductivity_mass_in_electron_masses": {"300 K": [0.83, 0.84, 0.88, 1.2], "600 K": [1.1, 1.1, 1.2, 1.3], "900 K": [1.4, 1.4, 1.4, 1.5]}, "seebeck_mass_in_electron_masses": {"300 K": [2.6, 2.6, 2.8, 3.6], "600 K": [3.2, 3.2, 3.2, 3.3], "900 K": [3.0, 3.0, 3.0, 2.9]}, "highest_power_factor_over_relaxation_time_1e10_W_per_m_K2_s": {"300 K": 25, "600 K": 53, "900 K": 64}, "doping_at_that_power_factor_per_cm3": {"300 K": 6e+20, "600 K": 9e+20, "900 K": 1e+21}, "seebeck_coefficient_at_that_power_factor_microvolt_per_K": {"300 K": 127, "600 K": 166, "900 K": 187}, "gap_of_these_bands_eV": 1.32}, "ground_state": {"method": "r²SCAN", "program": "dft", "energy_above_hull_meV_per_atom": 29, "magnetic_order": "none"}, "notes_on_the_results": {"notes": ["The bands have a gap of 1.32 eV, against a gap of 1.33 eV without spin–orbit coupling.", "Within 0.3 eV of their top, the valence bands have maxima at Γ (one valley), at a point near k = (0.57, 0.01, 0) (4 valleys, in one spin–orbit branch, 0.01 eV lower), at a point near k = (0.57, 0.01, 0) (4 valleys, in one spin–orbit branch, 0.02 eV lower) and at Γ (one valley, 0.27 eV lower). Here k is in the reciprocal axes of the conventional cell. Valleys with a barrier of under 15 meV between them count as one. Where the coupling parts the spins, a valley that is named for a point may lie beside it.", "At 900 K and light doping, the undoped crystal's own electrons and holes shrink the second set's values, which then hang on the gap.", "The undoped values hang on the gap, and the coefficient above all on the assumption that electrons and holes have the same relaxation time. At 900 K they hold only for a perfect crystal, since a real one's defects can outnumber so few carriers. At 900 K the coefficient can be tens of μV/K off, since the sums count no state over 18 kT from the Fermi level. At 300 and 600 K the gap is too wide for the sums to give them.", "The highest power factor is sought among the dopings of 10¹⁷ to 10²¹ per cm³ that give the coefficient the carriers' own sign, and leave the Fermi level within 0.5 eV of the gap. At 900 K it is still rising at one of those limits."], "on_the_method": {"known_error": "In our only tests with gaps over 1 eV in r²SCAN, on three oxides and TiCoSb, whose gaps reach 2.2 eV, it fell short of all 14 measured coefficients, typically by a third."}}, "run_times": {"this_property": ["r²SCAN+SOC single point with band energies, 4 runs (8 atoms, 4×4×4 k-mesh): from 12 s (bands at 15 k-points) to 52 s (bands at 181 k-points) on 16 vCPUs (AMD EPYC), summing to 2.1 min.", "BoltzTraP2, band interpolation and Boltzmann transport (8 atoms, 12 bands, 356 irreducible k-points): 14 s on 4 vCPUs (AMD EPYC).", "BoltzTraP2, band interpolation and search for valleys (8 atoms, 12 bands, 356 irreducible k-points): 11 s on 4 vCPUs (AMD EPYC).", "Together these used 35 vCPU-minutes."]}}